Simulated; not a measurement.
{"formula": "C10H14O2", "space_group": "P2_1", "property": "refractive index and optical absorption", "method": {"name": "r²SCAN+rVV10 by independent particles, moved to HSE06's gap, without excitons, local fields, phonons or spin–orbit coupling", "program": "dft", "known_error": "In our tests on three crystals of molecules or rare-gas atoms the refractive index was 6 to 9% too high, partly because their relaxed cells are denser than the measured ones."}, "notes": ["Local fields, which are strong in a molecule or a molecular ion, would lower the index most along its bonds, and can halve the birefringence, though they hardly changed a carbonate's.", "The onsets rest on HSE06's gap, which is too narrow in such crystals, and leave out excitons, which lower a real edge and so take back much of that error, or reverse it. In our two tests, that gap lay 0.3 and 0.4 eV above the measured edge of absorption.", "Coordinates of k are in the reciprocal axes of the conventional cell.", "The remaining notes are on the crystal's structure and ground state.", "In a crystal of molecules, the gap in r²SCAN+rVV10 was typically 35 to 45% narrower than by G₀W₀ in our tests."], "structure": {"cell": {"a": 7.006, "b": 6.296, "c": 9.92, "beta": 92.01}, "sites": [["C", "2a", 0.1879, 0, 0.3668], ["C", "2a", 0.1916, 0.2293, 0.4128], ["C", "2a", 0.1965, 0.7497, 0.1679], ["C", "2a", 0.2026, 0.9795, 0.2149], ["C", "2a", 0.2216, 0.8778, 0.9254], ["C", "2a", 0.2306, 0.7147, 0.0205], ["C", "2a", 0.2544, 0.8399, 0.7898], ["C", "2a", 0.2744, 0.5106, 0.9752], ["C", "2a", 0.2948, 0.6349, 0.7468], ["C", "2a", 0.3053, 0.4696, 0.8405], ["H", "2a", 0.0701, 0.3169, 0.3688], ["H", "2a", 0.0575, 0.6814, 0.1924], ["H", "2a", 0.0562, 0.9239, 0.3979], ["H", "2a", 0.085, 0.0702, 0.1675], ["H", "2a", 0.1879, 0.2397, 0.5223], ["H", "2a", 0.189, 0.0383, 0.9568], ["H", "2a", 0.2484, 0.9686, 0.7168], ["H", "2a", 0.2864, 0.3817, 0.0478], ["H", "2a", 0.3024, 0.6579, 0.2272], ["H", "2a", 0.3219, 0.3082, 0.3813], ["H", "2a", 0.3217, 0.7141, 0.5553], ["H", "2a", 0.3357, 0.0546, 0.1847], ["H", "2a", 0.3421, 0.3113, 0.8068], ["H", "2a", 0.4612, 0.9515, 0.4188], ["O", "2a", 0.3266, 0.5872, 0.6158], ["O", "2a", 0.3388, 0.883, 0.4362]], "relaxed_in": "r²SCAN+rVV10", "starting_structure": "a measured one from the Crystallography Open Database"}, "values": {"refractive_index_at_long_wavelengths": 1.68, "electronic_permittivity": 2.82, "refractive_index_at_589_nm": 1.71, "refractive_index_at_589_nm_by_polarisation": {"nearly perpendicular to the bc plane": 1.55, "along b": 1.75, "at 9° from c": 1.82}, "birefringence_at_long_wavelengths": 0.233, "birefringence_at_589_nm": 0.263, "abbe_number": 29, "onset_of_direct_absorption_at_1_per_μm_eV": 4.89, "onset_above_band_gap_eV": 0.0, "onset_of_direct_absorption_at_10_per_μm_eV": 4.89, "direct_absorption_at_589_nm_per_μm": 0, "efficiency_of_an_ideal_solar_cell_0.5_μm_thick_by_direct_absorption_percent": 0.0}, "ground_state": {"method": "r²SCAN+rVV10", "program": "dft", "energy_above_hull_meV_per_atom": 120, "magnetic_order": "none"}, "notes_on_the_results": {"notes": ["Every transition is moved up by 0.83 eV, which makes the least direct gap 4.89 eV, as in HSE06. That is also its band gap.", "The transition across r²SCAN+rVV10's least direct gap, at the zone-boundary point k = (0.5, 0, 0), is weak: its Kane energy 2|p|²/m is 0.77 eV, as a mean over polarisations. The first transition at that point whose mean Kane energy is 1 eV or more lies 0.48 eV higher. But absorption is strong just above that gap, so the transition across the least direct gap doesn't describe the edge.", "Some polarisation reaches 1 per μm at 4.89 eV, and at 5.03 eV all of them do, a spread of 0.14 eV. The first polarisation lies along b and the last nearly perpendicular to the ab plane, 90° apart.", "Up to 12 eV, the mean ε₂, smoothed by 0.1 eV, has peaks of 1.9 at 5.0 eV, 4.1 at 5.8 eV and 2.2 at 6.7 eV."]}, "run_times": {"this_property": ["HSE06 single point with band energies (52 atoms, 18 k-points, bands at 6 k-points): 27 s on 16 vCPUs (AMD EPYC).", "r²SCAN+rVV10 single point with independent-particle optics (52 atoms, 36 k-points, 18-point k-mesh for the optics, 181 bands, k·p interpolation between the k-points): 28 s on 16 vCPUs (AMD EPYC).", "r²SCAN+rVV10 single point with independent-particle optics (52 atoms, 36 k-points, 1 k-point for the optics, 75 empty bands): 23 s on 16 vCPUs (AMD EPYC).", "Together these used 21 vCPU-minutes."]}}